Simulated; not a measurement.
{"series": "XPS lines: the O vacancy in a stack of SiO₂ on the polar faces of GaN, by its depth at interface 2, the N face, (000-1), of GaN under SiO₂", "what_changes": "its depth. The atom with the hole differs too, as each member says", "about": "These values are gathered from the members' own records, and the series may have further members that aren't given here. A pair of members is compared in the methods that have both. The methods disagree on it if two put it in opposite orders, each by more than any stated margin, and it's otherwise too close to tell if one is within that margin. Signs are counted likewise. A percentage is null where the mean size is within the margin. Agreement between methods doesn't show that they're right.", "quantities": [{"quantity": "the change that the defect makes in an atom's O 1s binding energy, in eV, with the defect in charge 0", "methods_and_checks": ["XPS binding energies by ΔSCF in VASP 6.6.1, with plane waves to 420 eV and PAW potentials, in the screened hybrid HSE06, the meta-GGA r²SCAN and the GGA PBEsol, each self-consistent. A binding energy is the total energy with one core electron taken from one atom, less the ground state's, with the atoms held. The valence electrons relax about the hole. The hole is spherical and has no spin, and the other core electrons are frozen, so there are no multiplets, spin–orbit splittings, satellites or widths. The structures were relaxed beforehand in our DFT code's HSE06. The runs have the one k-point (¼, ¼, ¼). The electron leaves the cell, and the hole's periodic images are removed by this study's own solution of Komsa and Pasquarello's model, with the layers' calculated optical permittivities. That leaves a lone hole at its nearest interface, with the thick layer on each side going on for ever, and with any layer of under 8.5 Å between them as it is. No layer has free carriers. The defect has the lowest form that a search found near its site, from starts that were built by rule or proposed by learned potentials. It's named as it was built, and its bonds show what it became. Only a few of the added and near atoms have a hole. Most near ones were picked for a bond to an added atom or for the largest change of their potential in our DFT code, so they aren't typical. Each charge has the spin that a search for lower electronic states found in our DFT code, and keeps it with the hole. Of the charges that stayed at the defect, those given are up to three that HSE06 has lowest as the Fermi level crosses the gap of GaN, with the one at its top, and the neutral one of a bare O vacancy. None under −4 was tried, and those over +4 only for some impurities and added protons. The defect's own images are removed by that model too, with static permittivities, and its cell is lined up with the clean stack at the far atoms. Each binding energy is calculated as a difference from the same line in a gas, and put on an absolute scale by the measured O 1s at 539.9 eV in H₂O (as given in Huang, J. Chem. Theory Comput., 20, 7990, 2024). A shift uses no measured value. The valence edge of GaN is its bulk's, at the layer's middle in the clean stack, in each functional's own bands, and a crystal's includes spin–orbit coupling. Its distance from this cell's last filled level is our DFT code's, with r²SCAN's for PBEsol. A measurement from the Fermi level is higher by that level's height over the edge. Against measurements, this study's HSE06 values (r²SCAN's at metals) were off on average by 0.32 eV (28.4%) in 55 shifts of atoms at interfaces or defects (with the right sign in 50 of the 51 of 0.3 eV or more), 0.33 eV (12.1%) in 16 shifts between layers (with the right sign in 16 of the 16 of 0.3 eV or more) and 0.42 eV (42% of a typical shift of 1 eV) in 38 lines counted from another element's or from a metal's Fermi level. Our marks are 25% with nine right signs in ten for each of the first two groups, and 0.5 eV for the third. By those, the first misses. Without GeO₂'s values, whose miss led us to change Ge's PAW file, the first group was 0.29 eV (26.6%) off, and the first misses. 49 more measured values have no calculated one. A measured peak's assignment to a bonding is itself often inferred, and some were measured on another shell, as Ga's and Ge's 3d. Of the shifts in the first two groups, O's 12 were 0.50 eV (32.1%) off. As a test of the frozen core, HSE06's shifts between gas molecules were set against all-electron ΔSCF in PySCF: O 1s was, on average over 15 shifts, 0.02 eV (1%) off. Each value is one atom's, in one small model, and atoms of one bonding differ by a few tenths of an eV in a glass. The core is frozen but for the hole."], "members": [{"member": "a vacancy of O (built at O212), 4.1 Å into the amorphous SiO₂ from interface 2: O252, 2.1 Å from the defect's centre, with bonds to two Si", "HSE06": -0.17, "r²SCAN": -0.16, "PBEsol": -0.17}, {"member": "a vacancy of O (built at O249), 2.7 Å into the amorphous SiO₂ from interface 2: O246, 2.3 Å from the defect's centre, with bonds to three Si", "r²SCAN": 1.23, "PBEsol": 1.14}, {"member": "a vacancy of O (built at O160), 1.7 Å into the amorphous SiO₂ from interface 2: O159, 2.6 Å from the defect's centre, with bonds to one Ga and one Si", "HSE06": -0.22, "r²SCAN": -0.23, "PBEsol": -0.22}, {"member": "a vacancy of O (built at O246), 1.3 Å into the amorphous SiO₂ from interface 2: O255, 4.3 Å from the defect's centre, with bonds to two Si", "HSE06": 0.02, "r²SCAN": 0.03, "PBEsol": 0.02}]}, {"quantity": "the change that the defect makes in an atom's O 1s binding energy, in eV, with the defect in charge +2", "methods_and_checks": ["XPS binding energies by ΔSCF in VASP 6.6.1, with plane waves to 420 eV and PAW potentials, in the screened hybrid HSE06, the meta-GGA r²SCAN and the GGA PBEsol, each self-consistent. A binding energy is the total energy with one core electron taken from one atom, less the ground state's, with the atoms held. The valence electrons relax about the hole. The hole is spherical and has no spin, and the other core electrons are frozen, so there are no multiplets, spin–orbit splittings, satellites or widths. The structures were relaxed beforehand in our DFT code's HSE06. The runs have the one k-point (¼, ¼, ¼). The electron leaves the cell, and the hole's periodic images are removed by this study's own solution of Komsa and Pasquarello's model, with the layers' calculated optical permittivities. That leaves a lone hole at its nearest interface, with the thick layer on each side going on for ever, and with any layer of under 8.5 Å between them as it is. No layer has free carriers. The defect has the lowest form that a search found near its site, from starts that were built by rule or proposed by learned potentials. It's named as it was built, and its bonds show what it became. Only a few of the added and near atoms have a hole. Most near ones were picked for a bond to an added atom or for the largest change of their potential in our DFT code, so they aren't typical. Each charge has the spin that a search for lower electronic states found in our DFT code, and keeps it with the hole. Of the charges that stayed at the defect, those given are up to three that HSE06 has lowest as the Fermi level crosses the gap of GaN, with the one at its top, and the neutral one of a bare O vacancy. None under −4 was tried, and those over +4 only for some impurities and added protons. The defect's own images are removed by that model too, with static permittivities, and its cell is lined up with the clean stack at the far atoms. Each binding energy is calculated as a difference from the same line in a gas, and put on an absolute scale by the measured O 1s at 539.9 eV in H₂O (as given in Huang, J. Chem. Theory Comput., 20, 7990, 2024). A shift uses no measured value. The valence edge of GaN is its bulk's, at the layer's middle in the clean stack, in each functional's own bands, and a crystal's includes spin–orbit coupling. Its distance from this cell's last filled level is our DFT code's, with r²SCAN's for PBEsol. A measurement from the Fermi level is higher by that level's height over the edge. Against measurements, this study's HSE06 values (r²SCAN's at metals) were off on average by 0.32 eV (28.4%) in 55 shifts of atoms at interfaces or defects (with the right sign in 50 of the 51 of 0.3 eV or more), 0.33 eV (12.1%) in 16 shifts between layers (with the right sign in 16 of the 16 of 0.3 eV or more) and 0.42 eV (42% of a typical shift of 1 eV) in 38 lines counted from another element's or from a metal's Fermi level. Our marks are 25% with nine right signs in ten for each of the first two groups, and 0.5 eV for the third. By those, the first misses. Without GeO₂'s values, whose miss led us to change Ge's PAW file, the first group was 0.29 eV (26.6%) off, and the first misses. 49 more measured values have no calculated one. A measured peak's assignment to a bonding is itself often inferred, and some were measured on another shell, as Ga's and Ge's 3d. Of the shifts in the first two groups, O's 12 were 0.50 eV (32.1%) off. As a test of the frozen core, HSE06's shifts between gas molecules were set against all-electron ΔSCF in PySCF: O 1s was, on average over 15 shifts, 0.02 eV (1%) off. Each value is one atom's, in one small model, and atoms of one bonding differ by a few tenths of an eV in a glass. The core is frozen but for the hole."], "members": [{"member": "a vacancy of O (built at O212), 4.1 Å into the amorphous SiO₂ from interface 2: O252, 2.3 Å from the defect's centre, with bonds to two Si", "HSE06": 2.98, "r²SCAN": 2.96}, {"member": "a vacancy of O (built at O249), 2.7 Å into the amorphous SiO₂ from interface 2: O246, 2.4 Å from the defect's centre, with bonds to three Si", "HSE06": 2.83, "r²SCAN": 2.77, "PBEsol": 2.62}, {"member": "a vacancy of O (built at O160), 1.7 Å into the amorphous SiO₂ from interface 2: O159, 0.8 Å from the defect's centre, with bonds to two Si and one Ga", "note": "With the defect in charge +2, a neighbouring O has moved into the vacant site; O159 lies 2.2 Å from its own site in the clean stack; O159 has moved onto the site of O160.", "HSE06": 3.85, "r²SCAN": 3.77, "PBEsol": 3.56}, {"member": "a vacancy of O (built at O246), 1.3 Å into the amorphous SiO₂ from interface 2: O255, 4.0 Å from the defect's centre, with bonds to two Si", "note": "With the defect in charge +2, 4 bonds beyond the defect's own atoms have formed or broken, so the changes include a rearrangement of the stack."}]}, {"quantity": "the change that the defect makes in an atom's Si 2p binding energy, in eV, with the defect in charge 0", "methods_and_checks": ["XPS binding energies by ΔSCF in VASP 6.6.1, with plane waves to 420 eV and PAW potentials, in the screened hybrid HSE06, the meta-GGA r²SCAN and the GGA PBEsol, each self-consistent. A binding energy is the total energy with one core electron taken from one atom, less the ground state's, with the atoms held. The valence electrons relax about the hole. The hole is spherical and has no spin, and the other core electrons are frozen, so there are no multiplets, spin–orbit splittings, satellites or widths. The structures were relaxed beforehand in our DFT code's HSE06. The runs have the one k-point (¼, ¼, ¼). The electron leaves the cell, and the hole's periodic images are removed by this study's own solution of Komsa and Pasquarello's model, with the layers' calculated optical permittivities. That leaves a lone hole at its nearest interface, with the thick layer on each side going on for ever, and with any layer of under 8.5 Å between them as it is. No layer has free carriers. The defect has the lowest form that a search found near its site, from starts that were built by rule or proposed by learned potentials. It's named as it was built, and its bonds show what it became. Only a few of the added and near atoms have a hole. Most near ones were picked for a bond to an added atom or for the largest change of their potential in our DFT code, so they aren't typical. Each charge has the spin that a search for lower electronic states found in our DFT code, and keeps it with the hole. Of the charges that stayed at the defect, those given are up to three that HSE06 has lowest as the Fermi level crosses the gap of GaN, with the one at its top, and the neutral one of a bare O vacancy. None under −4 was tried, and those over +4 only for some impurities and added protons. The defect's own images are removed by that model too, with static permittivities, and its cell is lined up with the clean stack at the far atoms. Each binding energy is calculated as a difference from the same line in a gas, and put on an absolute scale by the measured Si 2p at 107.3 eV in SiH₄ (as given in Ozaki, arXiv:1607.05544, 2016). A shift uses no measured value. The valence edge of GaN is its bulk's, at the layer's middle in the clean stack, in each functional's own bands, and a crystal's includes spin–orbit coupling. Its distance from this cell's last filled level is our DFT code's, with r²SCAN's for PBEsol. A measurement from the Fermi level is higher by that level's height over the edge. Against measurements, this study's HSE06 values (r²SCAN's at metals) were off on average by 0.32 eV (28.4%) in 55 shifts of atoms at interfaces or defects (with the right sign in 50 of the 51 of 0.3 eV or more), 0.33 eV (12.1%) in 16 shifts between layers (with the right sign in 16 of the 16 of 0.3 eV or more) and 0.42 eV (42% of a typical shift of 1 eV) in 38 lines counted from another element's or from a metal's Fermi level. Our marks are 25% with nine right signs in ten for each of the first two groups, and 0.5 eV for the third. By those, the first misses. Without GeO₂'s values, whose miss led us to change Ge's PAW file, the first group was 0.29 eV (26.6%) off, and the first misses. 49 more measured values have no calculated one. A measured peak's assignment to a bonding is itself often inferred, and some were measured on another shell, as Ga's and Ge's 3d. Of the shifts in the first two groups, Si's 36 were 0.20 eV (10.8%) off. As a test of the frozen core, HSE06's shifts between gas molecules were set against all-electron ΔSCF in PySCF: Si 2p was, on average over 5 shifts, 0.26 eV (12%) too large. Each value is one atom's, in one small model, and atoms of one bonding differ by a few tenths of an eV in a glass. The core is frozen but for the hole."], "members": [{"member": "a vacancy of O (built at O212), 4.1 Å into the amorphous SiO₂ from interface 2: Si183, 1.5 Å from the defect's centre, with bonds to three O and one Si", "HSE06": -0.71, "r²SCAN": -0.77, "PBEsol": -0.66}, {"member": "a vacancy of O (built at O212), 4.1 Å into the amorphous SiO₂ from interface 2: Si193, 1.2 Å from the defect's centre, with bonds to three O and one Si", "HSE06": -0.74, "r²SCAN": -0.79, "PBEsol": -0.69}, {"member": "a vacancy of O (built at O249), 2.7 Å into the amorphous SiO₂ from interface 2: Si179, 0.9 Å from the defect's centre, with bonds to three O and one Si", "HSE06": 0.11, "r²SCAN": 0.01, "PBEsol": 0.03}, {"member": "a vacancy of O (built at O249), 2.7 Å into the amorphous SiO₂ from interface 2: Si183, 1.7 Å from the defect's centre, with bonds to three O and one Si", "HSE06": -0.6, "r²SCAN": -0.66, "PBEsol": -0.58}, {"member": "a vacancy of O (built at O160), 1.7 Å into the amorphous SiO₂ from interface 2: Si206, 1.4 Å from the defect's centre, with bonds to two O, one Ga and one N", "HSE06": -0.24, "r²SCAN": -0.28, "PBEsol": -0.18}, {"member": "a vacancy of O (built at O246), 1.3 Å into the amorphous SiO₂ from interface 2: Si206, 1.5 Å from the defect's centre, with bonds to two O, one N and one Si", "HSE06": -0.82, "r²SCAN": -0.86, "PBEsol": -0.76}, {"member": "a vacancy of O (built at O246), 1.3 Å into the amorphous SiO₂ from interface 2: Si209, 1.3 Å from the defect's centre, with bonds to two O, one N and one Si", "HSE06": -0.56, "r²SCAN": -0.61, "PBEsol": -0.52}], "agreement": {"margin": 0.1, "all methods": {"on_each_member's_sign": {"agree": 6, "disagree": 0, "too_close_to_tell": 1}, "on_each_pair's_order": {"agree": 16, "disagree": 0, "too_close_to_tell": 5}}, "r²SCAN against HSE06": {"on_each_member's_sign": {"agree": 6, "disagree": 0, "too_close_to_tell": 1}, "on_each_pair's_order": {"agree": 17, "disagree": 0, "too_close_to_tell": 4}, "mean_difference": -0.0571, "mean_absolute_difference_as_percent_of_the_mean_size": 10.6, "mean_absolute_difference_in_changes_between_members_as_percent_of_their_mean_size": 5.8}, "PBEsol against HSE06": {"on_each_member's_sign": {"agree": 6, "disagree": 0, "too_close_to_tell": 1}, "on_each_pair's_order": {"agree": 16, "disagree": 0, "too_close_to_tell": 5}, "mean_difference": 0.0286, "mean_absolute_difference_as_percent_of_the_mean_size": 9.5, "mean_absolute_difference_in_changes_between_members_as_percent_of_their_mean_size": 12.9}}}, {"quantity": "the change that the defect makes in an atom's Si 2p binding energy, in eV, with the defect in charge +2", "methods_and_checks": ["XPS binding energies by ΔSCF in VASP 6.6.1, with plane waves to 420 eV and PAW potentials, in the screened hybrid HSE06, the meta-GGA r²SCAN and the GGA PBEsol, each self-consistent. A binding energy is the total energy with one core electron taken from one atom, less the ground state's, with the atoms held. The valence electrons relax about the hole. The hole is spherical and has no spin, and the other core electrons are frozen, so there are no multiplets, spin–orbit splittings, satellites or widths. The structures were relaxed beforehand in our DFT code's HSE06. The runs have the one k-point (¼, ¼, ¼). The electron leaves the cell, and the hole's periodic images are removed by this study's own solution of Komsa and Pasquarello's model, with the layers' calculated optical permittivities. That leaves a lone hole at its nearest interface, with the thick layer on each side going on for ever, and with any layer of under 8.5 Å between them as it is. No layer has free carriers. The defect has the lowest form that a search found near its site, from starts that were built by rule or proposed by learned potentials. It's named as it was built, and its bonds show what it became. Only a few of the added and near atoms have a hole. Most near ones were picked for a bond to an added atom or for the largest change of their potential in our DFT code, so they aren't typical. Each charge has the spin that a search for lower electronic states found in our DFT code, and keeps it with the hole. Of the charges that stayed at the defect, those given are up to three that HSE06 has lowest as the Fermi level crosses the gap of GaN, with the one at its top, and the neutral one of a bare O vacancy. None under −4 was tried, and those over +4 only for some impurities and added protons. The defect's own images are removed by that model too, with static permittivities, and its cell is lined up with the clean stack at the far atoms. Each binding energy is calculated as a difference from the same line in a gas, and put on an absolute scale by the measured Si 2p at 107.3 eV in SiH₄ (as given in Ozaki, arXiv:1607.05544, 2016). A shift uses no measured value. The valence edge of GaN is its bulk's, at the layer's middle in the clean stack, in each functional's own bands, and a crystal's includes spin–orbit coupling. Its distance from this cell's last filled level is our DFT code's, with r²SCAN's for PBEsol. A measurement from the Fermi level is higher by that level's height over the edge. Against measurements, this study's HSE06 values (r²SCAN's at metals) were off on average by 0.32 eV (28.4%) in 55 shifts of atoms at interfaces or defects (with the right sign in 50 of the 51 of 0.3 eV or more), 0.33 eV (12.1%) in 16 shifts between layers (with the right sign in 16 of the 16 of 0.3 eV or more) and 0.42 eV (42% of a typical shift of 1 eV) in 38 lines counted from another element's or from a metal's Fermi level. Our marks are 25% with nine right signs in ten for each of the first two groups, and 0.5 eV for the third. By those, the first misses. Without GeO₂'s values, whose miss led us to change Ge's PAW file, the first group was 0.29 eV (26.6%) off, and the first misses. 49 more measured values have no calculated one. A measured peak's assignment to a bonding is itself often inferred, and some were measured on another shell, as Ga's and Ge's 3d. Of the shifts in the first two groups, Si's 36 were 0.20 eV (10.8%) off. As a test of the frozen core, HSE06's shifts between gas molecules were set against all-electron ΔSCF in PySCF: Si 2p was, on average over 5 shifts, 0.26 eV (12%) too large. Each value is one atom's, in one small model, and atoms of one bonding differ by a few tenths of an eV in a glass. The core is frozen but for the hole."], "members": [{"member": "a vacancy of O (built at O249), 2.7 Å into the amorphous SiO₂ from interface 2: Si179, 1.9 Å from the defect's centre, with bonds to three O and one N", "note": "Going by the potential at this atom in our DFT code's HSE06, a cell of twice the area would add -0.10 eV to its line.", "HSE06": 1.73, "PBEsol": 1.57}, {"member": "a vacancy of O (built at O249), 2.7 Å into the amorphous SiO₂ from interface 2: Si183, 2.9 Å from the defect's centre, with bonds to four O", "HSE06": 0.74, "r²SCAN": 0.72, "PBEsol": 0.69}, {"member": "a vacancy of O (built at O160), 1.7 Å into the amorphous SiO₂ from interface 2: Si206, 1.5 Å from the defect's centre, with bonds to three O and one N", "note": "With the defect in charge +2, a neighbouring O has moved into the vacant site; O159 lies 2.2 Å from its own site in the clean stack; O159 has moved onto the site of O160.", "HSE06": 2.21, "r²SCAN": 2.14, "PBEsol": 2.03}, {"member": "a vacancy of O (built at O246), 1.3 Å into the amorphous SiO₂ from interface 2: Si206, 2.4 Å from the defect's centre, with bonds to three O and one N", "note": "With the defect in charge +2, 4 bonds beyond the defect's own atoms have formed or broken, so the changes include a rearrangement of the stack."}, {"member": "a vacancy of O (built at O246), 1.3 Å into the amorphous SiO₂ from interface 2: Si209, 2.1 Å from the defect's centre, with bonds to three O and one N", "note": "With the defect in charge +2, 4 bonds beyond the defect's own atoms have formed or broken, so the changes include a rearrangement of the stack."}]}]}